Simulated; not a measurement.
{"series": "Al(CH3CH(CH3)O)I* → Al(CH3CH(CH3)O)* + I*, on the clean faces of conductors", "what_changes": "the face", "about": "These values are gathered from the members' own records, and the series may have further members that aren't given here. A pair of members is compared in the methods that have both. The methods disagree on it if two put it in opposite orders, each by more than any stated margin, and it's otherwise too close to tell if one is within that margin. Signs are counted likewise. A percentage is null where the mean size is within the margin. Agreement between methods doesn't show that they're right.", "quantities": [{"quantity": "the reaction's energy, in eV", "methods_and_checks": ["Plane-wave PAW DFT. rev-vdW-DF2 made the structures and vibrations, from starts that learned potentials proposed, and r²SCAN+rVV10, optB88-vdW and RPBE are single points on those structures. optB88-vdW is close kin to rev-vdW-DF2, so their agreement shows little, and RPBE has no dispersion, so it binds large fragments too weakly. A star marks what is adsorbed. Each fragment is alone in its cell on a clean face, where a film that grows is crowded and rough. Energies are electronic, with no zero-point energy unless they say so. Against 9 binding energies of H, O and small molecules on Ru, Rh and Ir, derived from measurements, the mean absolute error was 0.33 eV (29% of the mean size) in rev-vdW-DF2, 0.49 (43%) in r²SCAN+rVV10, 0.33 (29%) in optB88-vdW and 0.29 (25%) in RPBE. In rev-vdW-DF2, all of them were too strong. RPBE's error is mostly that of NH₃ and two alkanes, which it binds too weakly or not at all. In rev-vdW-DF2, 7 differences between them of over 0.2 eV (0.61 on average) were 25% off, and 100% had the right sign. So rev-vdW-DF2 missed our pass mark (0.2 eV and 25%, with differences under 50% off and 85% right in sign). Trends between faces are barely tested. No measured case had a halogen, a precursor or a large ligand, or was on Mo or a compound. In all 26 whole reactions that were checked against tabulated enthalpies (of metal halides, carbonyls and RuO₄), all four methods put the way from the gaseous precursor to the film too far uphill, by a mean 1.6 to 1.9 eV a molecule (47% to 57% of the mean size). Their spread doesn't show this error, and how it's shared among the steps is unknown."], "members": [{"member": "Al₃Ti(110)", "rev-vdW-DF2": 0.76, "r²SCAN+rVV10": 0.8, "optB88-vdW": 0.8, "RPBE": 0.53}, {"member": "γ-TiAl(110)", "rev-vdW-DF2": 0.71, "r²SCAN+rVV10": 0.77, "optB88-vdW": 0.74, "RPBE": 0.5}], "agreement": {"margin": 0.05, "all methods but RPBE": {"on_each_member's_sign": {"agree": 2, "disagree": 0}, "on_each_pair's_order": {"agree": 0, "disagree": 0, "too_close_to_tell": 1}}, "all methods": {"on_each_member's_sign": {"agree": 2, "disagree": 0}, "on_each_pair's_order": {"agree": 0, "disagree": 0, "too_close_to_tell": 1}}, "r²SCAN+rVV10 against rev-vdW-DF2": {"on_each_member's_sign": {"agree": 2, "disagree": 0}, "on_each_pair's_order": {"agree": 0, "disagree": 0, "too_close_to_tell": 1}, "mean_difference": 0.05, "mean_absolute_difference_as_percent_of_the_mean_size": 6.8, "mean_absolute_difference_in_changes_between_members_as_percent_of_their_mean_size": 40.0}, "optB88-vdW against rev-vdW-DF2": {"on_each_member's_sign": {"agree": 2, "disagree": 0}, "on_each_pair's_order": {"agree": 0, "disagree": 0, "too_close_to_tell": 1}, "mean_difference": 0.035, "mean_absolute_difference_as_percent_of_the_mean_size": 4.8, "mean_absolute_difference_in_changes_between_members_as_percent_of_their_mean_size": 20.0}, "RPBE against rev-vdW-DF2": {"on_each_member's_sign": {"agree": 2, "disagree": 0}, "on_each_pair's_order": {"agree": 0, "disagree": 0, "too_close_to_tell": 1}, "mean_difference": -0.22, "mean_absolute_difference_as_percent_of_the_mean_size": 29.9, "mean_absolute_difference_in_changes_between_members_as_percent_of_their_mean_size": 40.0}}}, {"quantity": "the barrier, as the rise from the reactants to the highest of them, the top and the products, in eV", "methods_and_checks": ["Plane-wave PAW DFT. rev-vdW-DF2 made the structures and vibrations, from starts that learned potentials proposed, and r²SCAN+rVV10, optB88-vdW and RPBE are single points on those structures. optB88-vdW is close kin to rev-vdW-DF2, so their agreement shows little, and RPBE has no dispersion, so it binds large fragments too weakly. A star marks what is adsorbed. Each fragment is alone in its cell on a clean face, where a film that grows is crowded and rough. Energies are electronic, with no zero-point energy unless they say so. Against 15 barriers of small molecules on Ru, Rh, Ir and NiAl, derived from measurements (three are those of functionals that match molecular beams, one of them RPBE), the mean absolute error was 0.41 eV (46% of the mean size) in rev-vdW-DF2, 0.50 (55%) in r²SCAN+rVV10, 0.35 (39%) in optB88-vdW and 0.16 (18%) in RPBE. On average rev-vdW-DF2 put the 7 from the gas 0.56 eV (77%) too low, the 5 splittings on the surface 0.29 eV (31%) too low and the 3 recombinations 0.28 eV (22%) too high. In rev-vdW-DF2, 29 differences between them of over 0.2 eV (0.87 on average) were 58% off, and 86% had the right sign. So rev-vdW-DF2 missed our pass mark (0.2 eV and 25%, with differences under 50% off and 85% right in sign). RPBE met it. Trends between faces are barely tested. No measured case had a halogen, a precursor or a large ligand, or was on Mo or a silicide. In all 26 whole reactions that were checked against tabulated enthalpies (of metal halides, carbonyls and RuO₄), all four methods put the way from the gaseous precursor to the film too far uphill, by a mean 1.6 to 1.9 eV a molecule (47% to 57% of the mean size). Their spread doesn't show this error, and how it's shared among the steps is unknown."], "members": [{"member": "Al₃Ti(110)", "rev-vdW-DF2": 0.76, "r²SCAN+rVV10": 0.8, "optB88-vdW": 0.8, "RPBE": 0.53}, {"member": "γ-TiAl(110)", "rev-vdW-DF2": 0.71, "r²SCAN+rVV10": 0.77, "optB88-vdW": 0.74, "RPBE": 0.71}], "agreement": {"margin": 0.05, "all methods but RPBE": {"on_each_member's_sign": {"agree": 2, "disagree": 0}, "on_each_pair's_order": {"agree": 0, "disagree": 0, "too_close_to_tell": 1}}, "all methods": {"on_each_member's_sign": {"agree": 2, "disagree": 0}, "on_each_pair's_order": {"agree": 0, "disagree": 1}}, "r²SCAN+rVV10 against rev-vdW-DF2": {"on_each_member's_sign": {"agree": 2, "disagree": 0}, "on_each_pair's_order": {"agree": 0, "disagree": 0, "too_close_to_tell": 1}, "mean_difference": 0.05, "mean_absolute_difference_as_percent_of_the_mean_size": 6.8, "mean_absolute_difference_in_changes_between_members_as_percent_of_their_mean_size": 40.0}, "optB88-vdW against rev-vdW-DF2": {"on_each_member's_sign": {"agree": 2, "disagree": 0}, "on_each_pair's_order": {"agree": 0, "disagree": 0, "too_close_to_tell": 1}, "mean_difference": 0.035, "mean_absolute_difference_as_percent_of_the_mean_size": 4.8, "mean_absolute_difference_in_changes_between_members_as_percent_of_their_mean_size": 20.0}, "RPBE against rev-vdW-DF2": {"on_each_member's_sign": {"agree": 2, "disagree": 0}, "on_each_pair's_order": {"agree": 0, "disagree": 0, "too_close_to_tell": 1}, "mean_difference": -0.115, "mean_absolute_difference_as_percent_of_the_mean_size": 15.6, "mean_absolute_difference_in_changes_between_members_as_percent_of_their_mean_size": 460.0}}}]}